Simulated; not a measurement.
{"material": "Tl(0001) on ZnWO₄(010) (wolframite structure)", "family": "metal films on oxides and halides", "design": {"metal": "Tl(0001)", "substrate": "ZnWO4(010)"}, "interface": "Tl(0001) on ZnWO₄(010) (wolframite structure)", "metal_structure": "hcp", "model": "A clean film on a clean face, at 0 K. It is strained to a common cell with at least six of its atoms to a layer, and never to a smaller one or a multiple of that, even where the two lattices match, so it usually meets the face at many different sites. The work of adhesion is the work to part them, or twice the metal's surface energy if that is less. The contact angle follows from it by the Young–Dupré equation.", "method": "r²SCAN+rVV10 with PAW at 450 eV, in the DFT code. The learned potential PET-MAD searched for the face's reconstruction and the film's placing, and DFT relaxed the lowest that it found, with the ceramic's lower half held and the film's outer layers rigid. There is no dipole correction. Each material's crystal and surface energy, and an insulator's band edges, were calculated once beforehand, and aren't among this design's timed runs.", "check_against_measurements": {"summary": "The work of adhesion was compared with published wetting, mostly read at second hand (Harding 1970, Ogino 1973, Li 1992, Gladkikh 2015, and others). Nearly all is of liquid drops, whose works were divided by 0.78, the median ratio of the liquids' measured tensions to the calculated surface energies. On 46 pairs, changes were 0.73 J/m² off, against 0.84 for predicting none, but changes of substrate alone were no better than predicting none, and Fe, Co and Ni on silica came out about 1 J/m² too low. So the least change is supported only for a change of metal. A single contact angle, fitted to all pairs, does better, at 0.60. Pairs that reacted in the laboratory were left out, though some are allowed here, such as Ti on MgO. The angle was not scored, and the height and the barrier are unchecked. Three pairs that were found later, on Y₂O₃ and BaTiO₃, were missed by 0.4 to 0.6 J/m², and leave those figures nearly as they are. Only 16 of the listed crystals were compared, so the rest are unchecked, as are films of Sb, Bi and compounds.", "properties": {"work of adhesion": {"bar": "missed, with an error in a change of 0.73 J/m² where at most 0.45 was allowed, and 73% of signs right where 80% were needed", "least_change_taken_as_resolved": "0.8 J/m²"}}, "failed": {"a work of adhesion's change between two substrates": "an error in a change of 0.68 J/m², against a bar of 0.45 and 0.60 for predicting no change"}}, "warnings": ["A barrier below about 1 eV may be no barrier at all, since r²SCAN's Fermi level stops near its own conduction edge, which lies up to 0.8 eV below HSE06's.", "There is no Hubbard U, and no spin unless the metal is a magnet, so electrons that pass to the oxide's cations are poorly described."], "work_of_adhesion_J_per_m2": 0.49, "work_to_part_J_per_m2": 0.49, "work_to_part_before_sides_relax_J_per_m2": 0.54, "work_to_part_by_PET_MAD_J_per_m2": 0.35, "given_back_as_sides_relax_J_per_m2": {"film": 0.01, "ceramic": 0.05}, "contact_angle_degrees": 88, "metal_surface_energy_J_per_m2": 0.47, "ceramic_surface_energy_mean_of_both_faces_J_per_m2": 0.68, "first_layer_above_highest_ceramic_atom_angstrom": 2.61, "first_layer_to_nearest_ceramic_atom": {"Tl–O": {"least_angstrom": 2.75, "mean_angstrom": 3.01, "film_atoms": 9, "film_atoms_near_the_least": 7, "near_means_within_angstrom": 0.35}, "Tl–Zn": {"least_angstrom": 3.08, "mean_angstrom": 3.66, "film_atoms": 9, "film_atoms_near_the_least": 3, "near_means_within_angstrom": 0.35}, "Tl–W": {"least_angstrom": 3.81, "mean_angstrom": 4.16, "film_atoms": 9, "film_atoms_near_the_least": 6, "near_means_within_angstrom": 0.35}}, "in_the_top_angstrom_of_a_cell_of_the_bare_face": "2 O and 1 Zn", "area_angstrom2": 91.3, "film_principal_strains": [0.0277, -0.0637], "angle_as_laid_between_film_shortest_in_plane_bond_and_face_shortest_repeat_degrees": 27.7, "k_mesh": [3, 3, 1], "electron_barrier_with_HSE06_edges_eV": 0.37, "ceramic_HSE06_gap_on_its_mesh_eV": 4.42, "barrier_range_over_the_middle_atoms_eV": 0.08, "barrier_definition": "The bulk's HSE06 conduction edge, lined up on the electrostatic potential at the slab's middle atoms, less the slab's r²SCAN+rVV10 Fermi level. The range is the span of those atoms' line-ups. That span is between single sites of a thin, relaxed slab, and isn't the mean's error. In 173 test designs the innermost atoms alone moved the mean by at most about 0.25 eV.", "bulk_HSE06_and_r2SCAN_edges_seconds_on_16_CPUs": 89, "crystals": ["ZnWO₄ is indexed in P2/c, with a = 4.657 Å, b = 5.696 Å, c = 4.901 Å, β = 90.5°, as DFT relaxed it. It started from the Crystallography Open Database's entry 1520641, which PET-MAD relaxed first."], "structure_relaxed_by_PET_MAD": {"cell_angstrom": [[-9.803, 0.0, 0.0], [-4.825, -9.314, 0.0], [0.0, 0.0, 32.396]], "elements": ["O", "O", "O", "O", "O", "O", "O", "O", "Zn", "Zn", "Zn", "Zn", "W", "W", "W", "W", "O", "O", "O", "O", "O", "O", "O", "O", "O", "O", "O", "O", "O", "O", "O", "O", "W", "W", "W", "W", "Zn", "Zn", "Zn", "Zn", "O", "O", "O", "O", "O", "O", "O", "O", "O", "O", "O", "O", "O", "O", "O", "O", "Zn", "Zn", "Zn", "Zn", "W", "W", "W", "W", "O", "O", "O", "O", "O", "O", "O", "O", "O", "O", "O", "O", "O", "O", "O", "O", "W", "W", "W", "W", "Zn", "Zn", "Zn", "Zn", "O", "O", "O", "O", "O", "O", "O", "O", "Tl", "Tl", "Tl", "Tl", "Tl", "Tl", "Tl", "Tl", "Tl", "Tl", "Tl", "Tl", "Tl", "Tl", "Tl", "Tl", "Tl", "Tl", "Tl", "Tl", "Tl", "Tl", "Tl", "Tl", "Tl", "Tl", "Tl", "Tl", "Tl", "Tl", "Tl", "Tl", "Tl", "Tl", "Tl", "Tl"], "positions_angstrom": [[-6.979, -3.456, 5.503], [-2.078, -3.456, 5.503], [-6.941, -8.113, 5.503], [-11.843, -8.113, 5.503], [-5.219, -1.19, 5.5], [-10.12, -1.19, 5.5], [-5.181, -5.847, 5.5], [-10.082, -5.847, 5.5], [-8.53, -4.651, 6.032], [-3.629, -4.651, 6.032], [-8.492, -9.308, 6.032], [-13.393, -9.308, 6.032], [-6.1, -2.32, 6.558], [-11.001, -2.32, 6.558], [-6.062, -6.977, 6.558], [-10.963, -6.977, 6.558], [-9.493, -3.357, 7.081], [-4.592, -3.357, 7.081], [-9.455, -8.014, 7.081], [-4.554, -8.014, 7.081], [-7.611, -1.292, 7.081], [-2.709, -1.292, 7.081], [-7.573, -5.949, 7.081], [-12.474, -5.949, 7.081], [-5.187, -1.313, 8.253], [-10.088, -1.313, 8.253], [-5.149, -5.97, 8.253], [-10.05, -5.97, 8.253], [-7.023, -3.341, 8.256], [-2.121, -3.341, 8.256], [-6.985, -7.998, 8.256], [-11.886, -7.998, 8.256], [-8.555, -2.331, 8.725], [-3.654, -2.331, 8.725], [-8.517, -6.988, 8.725], [-13.419, -6.988, 8.725], [-6.126, -0.002, 9.477], [-1.224, -0.002, 9.477], [-6.088, -4.659, 9.477], [-10.989, -4.659, 9.477], [-7.817, -1.134, 9.826], [-2.916, -1.134, 9.826], [-7.779, -5.79, 9.826], [-12.68, -5.79, 9.826], [-9.299, -3.523, 9.826], [-4.398, -3.523, 9.826], [-9.261, -8.18, 9.826], [-4.36, -8.18, 9.826], [-6.847, -3.526, 11.244], [-1.946, -3.525, 11.242], [-6.807, -8.18, 11.242], [-11.712, -8.183, 11.245], [-5.37, -1.134, 11.244], [-10.271, -1.133, 11.242], [-5.328, -5.79, 11.245], [-10.232, -5.793, 11.243], [-8.537, -4.662, 11.5], [-3.635, -4.66, 11.506], [-3.674, -0.002, 11.5], [-8.576, -0.005, 11.504], [-6.107, -2.331, 12.329], [-1.208, -2.329, 12.328], [-6.068, -6.988, 12.329], [-10.97, -6.988, 12.329], [-9.472, -3.345, 12.811], [-4.572, -3.341, 12.814], [-9.434, -8.002, 12.811], [-4.532, -8.001, 12.815], [-7.646, -1.32, 12.814], [-2.747, -1.315, 12.811], [-7.606, -5.973, 12.813], [-12.507, -5.973, 12.818], [-5.172, -1.296, 14.011], [-10.071, -1.298, 13.999], [-5.128, -5.954, 14.008], [-10.031, -5.956, 14.002], [-7.046, -3.366, 14.008], [-2.146, -3.359, 13.999], [-7.005, -8.021, 13.999], [-11.909, -8.02, 14.009], [-8.56, -2.336, 14.473], [-3.654, -2.318, 14.48], [-8.515, -6.983, 14.476], [-13.42, -6.985, 14.483], [-6.12, 0.005, 15.052], [-1.217, 0.003, 15.037], [-6.084, -4.658, 15.05], [-10.996, -4.662, 15.027], [-7.693, -1.194, 15.571], [-2.777, -1.194, 15.575], [-7.642, -5.862, 15.581], [-12.548, -5.856, 15.585], [-9.436, -3.463, 15.57], [-4.515, -3.465, 15.575], [-9.381, -8.115, 15.576], [-4.49, -8.115, 15.584], [-16.418, -10.178, 18.467], [-14.809, -7.064, 18.376], [-18.042, -13.296, 18.192], [-13.131, -10.12, 18.242], [-11.526, -7.033, 18.326], [-14.74, -13.218, 18.398], [-19.656, -10.125, 18.437], [-18.055, -7.005, 18.334], [-21.286, -13.197, 18.525], [-18.016, -11.498, 21.294], [-16.411, -8.351, 21.348], [-19.62, -14.556, 21.328], [-14.744, -11.469, 21.342], [-13.148, -8.36, 21.296], [-16.362, -14.596, 21.303], [-21.294, -11.427, 21.349], [-19.67, -8.359, 21.326], [-22.893, -14.567, 21.338], [-16.374, -10.181, 24.138], [-14.765, -7.077, 24.138], [-17.982, -13.286, 24.138], [-13.106, -10.181, 24.138], [-11.498, -7.077, 24.138], [-14.714, -13.286, 24.138], [-19.641, -10.181, 24.138], [-18.033, -7.077, 24.138], [-21.25, -13.286, 24.138], [-17.999, -11.216, 26.896], [-16.39, -8.111, 26.896], [-19.607, -14.321, 26.896], [-14.731, -11.216, 26.896], [-13.123, -8.111, 26.896], [-16.34, -14.321, 26.896], [-21.266, -11.216, 26.896], [-19.658, -8.111, 26.896], [-22.875, -14.321, 26.896]]}, "structure_relaxed_by_DFT": {"cell_angstrom": [[-9.803, 0.0, 0.0], [-4.825, -9.314, 0.0], [0.0, 0.0, 32.396]], "elements": ["O", "O", "O", "O", "O", "O", "O", "O", "Zn", "Zn", "Zn", "Zn", "W", "W", "W", "W", "O", "O", "O", "O", "O", "O", "O", "O", "O", "O", "O", "O", "O", "O", "O", "O", "W", "W", "W", "W", "Zn", "Zn", "Zn", "Zn", "O", "O", "O", "O", "O", "O", "O", "O", "O", "O", "O", "O", "O", "O", "O", "O", "Zn", "Zn", "Zn", "Zn", "W", "W", "W", "W", "O", "O", "O", "O", "O", "O", "O", "O", "O", "O", "O", "O", "O", "O", "O", "O", "W", "W", "W", "W", "Zn", "Zn", "Zn", "Zn", "O", "O", "O", "O", "O", "O", "O", "O", "Tl", "Tl", "Tl", "Tl", "Tl", "Tl", "Tl", "Tl", "Tl", "Tl", "Tl", "Tl", "Tl", "Tl", "Tl", "Tl", "Tl", "Tl", "Tl", "Tl", "Tl", "Tl", "Tl", "Tl", "Tl", "Tl", "Tl", "Tl", "Tl", "Tl", "Tl", "Tl", "Tl", "Tl", "Tl", "Tl"], "positions_angstrom": [[-6.979, -3.456, 5.503], [-2.078, -3.456, 5.503], [-6.941, -8.113, 5.503], [-11.843, -8.113, 5.503], [-5.219, -1.19, 5.5], [-10.12, -1.19, 5.5], [-5.181, -5.847, 5.5], [-10.082, -5.847, 5.5], [-8.53, -4.651, 6.032], [-3.629, -4.651, 6.032], [-8.492, -9.308, 6.032], [-13.393, -9.308, 6.032], [-6.1, -2.32, 6.558], [-11.001, -2.32, 6.558], [-6.062, -6.977, 6.558], [-10.963, -6.977, 6.558], [-9.493, -3.357, 7.081], [-4.592, -3.357, 7.081], [-9.455, -8.014, 7.081], [-4.554, -8.014, 7.081], [-7.611, -1.292, 7.081], [-2.709, -1.292, 7.081], [-7.573, -5.949, 7.081], [-12.474, -5.949, 7.081], [-5.187, -1.313, 8.253], [-10.088, -1.313, 8.253], [-5.149, -5.97, 8.253], [-10.05, -5.97, 8.253], [-7.023, -3.341, 8.256], [-2.121, -3.341, 8.256], [-6.985, -7.998, 8.256], [-11.886, -7.998, 8.256], [-8.555, -2.331, 8.725], [-3.654, -2.331, 8.725], [-8.517, -6.988, 8.725], [-13.419, -6.988, 8.725], [-6.126, -0.002, 9.477], [-1.224, -0.002, 9.477], [-6.088, -4.659, 9.477], [-10.989, -4.659, 9.477], [-7.817, -1.134, 9.826], [-2.916, -1.134, 9.826], [-7.779, -5.79, 9.826], [-12.68, -5.79, 9.826], [-9.299, -3.523, 9.826], [-4.398, -3.523, 9.826], [-9.261, -8.18, 9.826], [-4.36, -8.18, 9.826], [-6.848, -3.525, 11.206], [-1.948, -3.524, 11.193], [-6.803, -8.17, 11.206], [-11.721, -8.188, 11.211], [-5.368, -1.137, 11.206], [-10.261, -1.133, 11.195], [-5.317, -5.787, 11.212], [-10.234, -5.804, 11.202], [-8.54, -4.664, 11.538], [-3.632, -4.658, 11.554], [-3.674, 0.004, 11.536], [-8.579, -0.002, 11.556], [-6.106, -2.332, 12.31], [-1.204, -2.329, 12.296], [-6.066, -6.979, 12.315], [-10.97, -6.996, 12.312], [-9.472, -3.351, 12.755], [-4.563, -3.333, 12.768], [-9.432, -8.007, 12.762], [-4.527, -7.993, 12.784], [-7.649, -1.328, 12.773], [-2.739, -1.308, 12.752], [-7.605, -5.97, 12.764], [-12.506, -5.977, 12.781], [-5.19, -1.288, 13.967], [-10.077, -1.3, 13.941], [-5.143, -5.943, 13.983], [-10.047, -5.96, 13.946], [-7.024, -3.375, 13.969], [-2.128, -3.352, 13.936], [-6.986, -8.017, 13.955], [-11.894, -8.03, 13.979], [-8.56, -2.351, 14.425], [-3.65, -2.304, 14.423], [-8.516, -6.988, 14.43], [-13.419, -6.986, 14.446], [-6.129, -0.009, 15.141], [-1.199, 0.004, 15.058], [-6.081, -4.648, 15.148], [-11.007, -4.664, 15.032], [-7.747, -1.209, 15.535], [-2.793, -1.169, 15.507], [-7.695, -5.859, 15.535], [-12.566, -5.85, 15.54], [-9.426, -3.486, 15.506], [-4.445, -3.458, 15.529], [-9.349, -8.111, 15.534], [-4.461, -8.118, 15.55], [-16.44, -10.169, 18.233], [-14.793, -7.002, 18.22], [-17.913, -13.336, 18.098], [-13.194, -10.146, 18.188], [-11.492, -7.171, 18.077], [-14.646, -13.304, 18.241], [-19.683, -10.254, 18.041], [-18.046, -7.107, 18.225], [-21.234, -13.243, 18.093], [-18.088, -11.43, 20.915], [-16.403, -8.308, 21.034], [-19.624, -14.456, 20.98], [-14.837, -11.459, 21.029], [-13.169, -8.325, 20.985], [-16.352, -14.618, 20.963], [-21.358, -11.449, 20.915], [-19.705, -8.409, 20.935], [-22.862, -14.545, 20.985], [-16.383, -10.168, 23.681], [-14.774, -7.064, 23.681], [-17.991, -13.273, 23.681], [-13.115, -10.168, 23.681], [-11.507, -7.064, 23.681], [-14.724, -13.273, 23.681], [-19.65, -10.168, 23.681], [-18.042, -7.064, 23.681], [-21.259, -13.273, 23.681], [-18.008, -11.203, 26.439], [-16.4, -8.099, 26.439], [-19.617, -14.308, 26.439], [-14.741, -11.203, 26.439], [-13.132, -8.099, 26.439], [-16.349, -14.308, 26.439], [-21.276, -11.203, 26.439], [-19.667, -8.099, 26.439], [-22.884, -14.308, 26.439]]}, "run_times": ["search of a film's placings with PET-MAD (132 atoms): 96 s on 16 vCPUs (AMD EPYC).", "r²SCAN+rVV10 relaxation of a slab, 5 runs (36 to 132 atoms): 31 to 646 s each on 16 vCPUs (AMD EPYC, Intel Xeon).", "r²SCAN+rVV10 levels of a slab (132 atoms): 72 s on 16 vCPUs (AMD EPYC)."]}